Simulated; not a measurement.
{"material": "ZrO2 with La on 6.25% of the cation sites and W on 3.12% of the cation sites, stress-free", "wanted": "its permittivity, stiffness and piezoelectric constants", "series": ["Fluorite oxides with 2 La on cation sites and 1 W on cation sites, in a cell of 32 formula units, stress-free: the host changes", "ZrO2 with 2 X on cation sites and 1 W on cation sites, in a cell of 32 formula units, stress-free: the element X changes", "ZrO2 with 2n La on cation sites and n W on cation sites, in a cell of 32 formula units, stress-free: the number n changes"], "method": "Plane-wave PAW DFT in our DFT code, at 0 K, in a neutral periodic cell of 32 formula units, Zr29La2WO64, with a smooth cutoff centred at 570 eV (510 in HSE06). Structures were searched with the learned potential PET-MAD, and relaxed on the forces of r²SCAN+rVV10. The cations are in one fixed quasi-random arrangement. The search for the tetragonal phase leans against forms in which Hf and Zr lose their eighth bond, so such a form can lie lower. The cell's edges are relaxed and its angles held, but for the monoclinic one. Values in r²SCAN, PBEsol, LDA and HSE06 are each relaxed again in that functional, on its own lattice. Gaps are between the last filled and the first empty level on four k-points that include Γ, after a search for lower electronic states. Optical permittivities and Born charges are by perturbation theory, on k-points that our DFT code refines. The ions' harmonic response, the stiffness and the Berry phases are by finite differences on the k-point (¼, ¼, ¼), and in HSE06 on those four points.", "definitions": "Permittivities are relative and at fixed strain, stiffnesses are at fixed field, and piezoelectric constants are the proper ones. All are those of one domain, with no part from moving walls, hopping defects or a change of phase. Axes 1, 2 and 3 are x, y and z, which lie along or near each cell's a, b and c. In the polar phase a is the long axis, and c points along the polarisation as counted from the fluorite structure. The tetragonal phase has a cell like the fluorite's, and its fourfold axis is that of its largest shift, which is usually a. d33f is along c, with the plane across it clamped. A mean is a third of the trace. The effective polar frequency is that at which one vibration with all the Born charges' strength would give the ions' part of the permittivity. The shifts are means along axis 3, for a field or a strain along it, and linearity is tested only there. Coordinations are Hoppe's effective ones.", "known_errors": ["Mean errors of r²SCAN+rVV10 against measurements at room temperature, with marks that were set beforehand: monoclinic and polar fluorites' static permittivity, 17% on 4 values (mark 25%); bulk yttria-stabilised zirconia's static permittivity, 21% on 4 values (mark 20%) and 44% on 1 change with doping, which misses; doped tetragonal and cubic films' static permittivity, 41% on 6 values (mark 25%), which misses; yttria-stabilised zirconia's optical permittivity, 9% on 1 value (mark 10%).", "For HfO2 and its alloys alone, the sizes were off by these amounts: static permittivity −31 to +145% (8 values).", "For ZrO2 and its alloys alone, the sizes were off by these amounts: static permittivity −11 to +27% (6 values); optical permittivity +9% (1 value).", "Laboratories differ by up to about half on these permittivities. Stiffnesses, piezoelectric constants, strained films and uncompensated vacancies weren't checked against measurements.", "Against denser k-meshes, in one or two doped cells, the semilocal permittivities, stiffnesses and e33 moved by 0.2% at most, and the shears' e by under 2%, but the one k-point splits tetragonal HfO2's two equal principal values by up to 6%.", "In 16 polar cells VASP, along our DFT code's patterns of shifts, differed on average by 2.9% in the ions' part of ε33, 3.7% in e33 and 0.6% in C33.", "In 3 doped hafnias, the standard deviation between two or three quasi-random arrangements was 0 to 2% in the monoclinic phase's mean static permittivity, 1 to 5% in the polar one's, 18 to 39% in the tetragonal one's and 7 to 43% in e33.", "In 5 doped zirconias, the standard deviation between two or three quasi-random arrangements was 0 to 1% in the monoclinic phase's mean static permittivity, 1 to 10% in the polar one's, 2 to 7% in the tetragonal one's and 3 to 32% in e33."], "phases": {"polar orthorhombic (Pca2₁)": {"mean_static_permittivity": {"r²SCAN+rVV10": 27.4, "r²SCAN": 28.4, "PBEsol": 28.8, "LDA": 26.6, "HSE06": 27.6}, "static_permittivity_11_22_33": {"r²SCAN+rVV10": [22.8, 29.9, 29.6], "r²SCAN": [23.2, 30.9, 31.2], "PBEsol": [24.1, 31.9, 30.2], "LDA": [22.6, 29.2, 28.0], "HSE06": [22.4, 30.0, 30.3]}, "mean_optical_permittivity": {"r²SCAN+rVV10": 5.09, "r²SCAN": 5.02, "PBEsol": 5.55, "LDA": 5.55, "HSE06": 4.66}, "e33_C_per_m2": {"r²SCAN+rVV10": -1.99, "r²SCAN": -1.68, "PBEsol": -1.8, "LDA": -2.0, "HSE06": -1.53}, "e31_C_per_m2": {"r²SCAN+rVV10": -2.24, "r²SCAN": -2.45, "PBEsol": -1.97, "LDA": -1.46, "HSE06": -2.48}, "e32_C_per_m2": {"r²SCAN+rVV10": -1.99, "r²SCAN": -1.99, "PBEsol": -1.81, "LDA": -1.67, "HSE06": -1.86}, "e15_C_per_m2": {"r²SCAN+rVV10": -0.3, "r²SCAN": -0.39, "PBEsol": -0.28, "LDA": -0.18, "HSE06": -0.43}, "e24_C_per_m2": {"r²SCAN+rVV10": 0.71, "r²SCAN": 0.66, "PBEsol": 0.76, "LDA": 0.8, "HSE06": 0.56}, "d33_pm_per_V": {"r²SCAN+rVV10": -3.5, "r²SCAN": -2.1, "PBEsol": -3.2, "LDA": -4.4, "HSE06": -1.6}, "d31_pm_per_V": {"r²SCAN+rVV10": -4.9, "r²SCAN": -7.3, "PBEsol": -4.1, "LDA": -1.5, "HSE06": -7.8}, "d32_pm_per_V": {"r²SCAN+rVV10": -2.6, "r²SCAN": -3.0, "PBEsol": -2.5, "LDA": -2.3, "HSE06": -2.5}, "d15_pm_per_V": {"r²SCAN+rVV10": -3.8, "r²SCAN": -6.0, "PBEsol": -3.7, "LDA": -2.1, "HSE06": -6.8}, "d24_pm_per_V": {"r²SCAN+rVV10": 8.8, "r²SCAN": 9.2, "PBEsol": 10.0, "LDA": 9.9, "HSE06": 7.6}, "d33f_pm_per_V": {"r²SCAN+rVV10": -5.77, "r²SCAN": -4.78, "PBEsol": -5.31, "LDA": -5.78, "HSE06": -4.17}, "C11_C22_C33_GPa": {"r²SCAN+rVV10": [319, 363, 347], "r²SCAN": [270, 346, 350], "PBEsol": [318, 355, 341], "LDA": [364, 377, 350], "HSE06": [266, 360, 365]}, "C23_C13_C12_GPa": {"r²SCAN+rVV10": [121, 97, 128], "r²SCAN": [117, 84, 101], "PBEsol": [123, 102, 131], "LDA": [133, 122, 155], "HSE06": [122, 82, 101]}, "C44_C55_C66_GPa": {"r²SCAN+rVV10": [82, 77, 112], "r²SCAN": [77, 64, 96], "PBEsol": [77, 73, 107], "LDA": [82, 83, 117], "HSE06": [80, 61, 95]}, "Hill_bulk_and_shear_moduli_GPa": {"r²SCAN+rVV10": [190, 98], "r²SCAN": [172, 89], "PBEsol": [191, 93], "LDA": [212, 100], "HSE06": [174, 90]}, "gap_eV": {"r²SCAN+rVV10": 3.0, "r²SCAN": 3.09, "PBEsol": 2.63, "LDA": 2.58, "HSE06": 4.29}, "lattice_constants_A": {"r²SCAN+rVV10": [5.3, 5.102, 5.119], "r²SCAN": [5.343, 5.116, 5.138], "PBEsol": [5.284, 5.091, 5.107], "LDA": [5.237, 5.056, 5.067], "HSE06": [5.331, 5.101, 5.124]}, "what_explains_them_in_r²SCAN+rVV10": {"volume_per_cation_site_A3": 34.61, "density_g_per_cm3": 6.194, "by_element": {"La": {"coordination": 6.8, "bond_A": 2.376, "bader_charge_e": 2.15, "mean_born_charge_e": 4.36, "shift_against_O_pm_per_MV_per_cm": 1.3, "shift_against_O_pm_per_percent_of_strain": -2.49}, "Zr": {"coordination": 6.6, "bond_A": 2.147, "bader_charge_e": 2.69, "mean_born_charge_e": 5.39, "shift_against_O_pm_per_MV_per_cm": 1.02, "shift_against_O_pm_per_percent_of_strain": -1.33}, "W": {"coordination": 5.9, "bond_A": 1.955, "bader_charge_e": 3.13, "mean_born_charge_e": 6.71, "shift_against_O_pm_per_MV_per_cm": 1.02, "shift_against_O_pm_per_percent_of_strain": -1.68}, "O": {"coordination": 3.3, "bond_A": 2.14, "bader_charge_e": -1.33, "mean_born_charge_e": -2.68}}, "largest_shear_stress_that_the_held_shape_leaves_GPa": 0.8, "anions'_mean_polar_shift_A": 0.278, "effective_polar_frequency_per_cm": 287, "ions'_part_of_the_permittivity_33": {"linear": 24.6, "between fields of ±1 MV/cm": 24.6}, "with_the_ions_clamped": {"e33_C_per_m2": 0.65, "C33_GPa": 415}, "ions'_part_of_e33_C_per_m2": {"linear": -2.64, "between strains of ±0.5%": -2.64}}}, "tetragonal (P4₂/nmc)": {"mean_static_permittivity": {"r²SCAN+rVV10": 42.2, "r²SCAN": 46.1, "PBEsol": 45.7, "LDA": 38.8, "HSE06": 44.4}, "static_permittivity's_principal_values": {"r²SCAN+rVV10": [21.2, 52.6, 52.7], "r²SCAN": [20.8, 57.9, 59.4], "PBEsol": [23.1, 55.8, 58.3], "LDA": [23.8, 45.4, 47.1], "HSE06": [21.0, 53.6, 58.5]}, "mean_optical_permittivity": {"r²SCAN+rVV10": 5.09, "r²SCAN": 5.06, "PBEsol": 5.57, "LDA": 5.59, "HSE06": 4.71}, "Hill_bulk_and_shear_moduli_GPa": {"r²SCAN+rVV10": [188, 66]}, "gap_eV": {"r²SCAN+rVV10": 3.41, "r²SCAN": 3.44, "PBEsol": 3.03, "LDA": 2.98, "HSE06": 4.63}, "lattice_constants_A": {"r²SCAN+rVV10": [5.124, 5.231, 5.124], "r²SCAN": [5.135, 5.259, 5.135], "PBEsol": [5.111, 5.208, 5.111], "LDA": [5.073, 5.142, 5.073], "HSE06": [5.118, 5.238, 5.118]}, "share_of_Hf_and_Zr_with_eight_bonds_of_those_that_vacancies_allow": {"r²SCAN+rVV10": 1.0, "r²SCAN": 1.0, "PBEsol": 1.0, "LDA": 1.0, "HSE06": 0.93}, "what_explains_them_in_r²SCAN+rVV10": {"volume_per_cation_site_A3": 34.33, "density_g_per_cm3": 6.244, "by_element": {"La": {"coordination": 7.8, "bond_A": 2.415, "bader_charge_e": 2.16, "mean_born_charge_e": 4.29, "shift_against_O_pm_per_MV_per_cm": 1.24}, "Zr": {"coordination": 6.6, "bond_A": 2.153, "bader_charge_e": 2.69, "mean_born_charge_e": 5.44, "shift_against_O_pm_per_MV_per_cm": 2.01}, "W": {"coordination": 4.4, "bond_A": 1.84, "bader_charge_e": 3.1, "mean_born_charge_e": 6.36, "shift_against_O_pm_per_MV_per_cm": 1.06}, "O": {"coordination": 3.2, "bond_A": 2.143, "bader_charge_e": -1.34, "mean_born_charge_e": -2.7}}, "largest_shear_stress_that_the_held_shape_leaves_GPa": 0.4, "anions'_mean_tetragonal_shift_along_a_b_c_A": [0.08, 0.25, 0.08], "effective_polar_frequency_per_cm": 223, "ions'_part_of_the_permittivity_33": {"linear": 47.4, "between fields of ±1 MV/cm": 47.5}}}, "monoclinic (P2₁/c)": {"mean_static_permittivity": {"r²SCAN+rVV10": 21.3, "r²SCAN": 22.2, "PBEsol": 22.2, "LDA": 20.8, "HSE06": 21.6}, "static_permittivity's_principal_values": {"r²SCAN+rVV10": [17.0, 22.5, 24.3], "r²SCAN": [17.6, 23.0, 25.8], "PBEsol": [17.8, 23.2, 25.6], "LDA": [16.7, 21.8, 23.8], "HSE06": [17.8, 22.3, 24.6]}, "mean_optical_permittivity": {"r²SCAN+rVV10": 4.95, "r²SCAN": 4.88, "PBEsol": 5.36, "LDA": 5.37, "HSE06": 4.51}, "Hill_bulk_and_shear_moduli_GPa": {"r²SCAN+rVV10": [143, 84]}, "gap_eV": {"r²SCAN+rVV10": 2.97, "r²SCAN": 3.0, "PBEsol": 2.58, "LDA": 2.56, "HSE06": 4.37}, "lattice_constants_A": {"r²SCAN+rVV10": [5.303, 5.16, 5.265], "r²SCAN": [5.373, 5.191, 5.248], "PBEsol": [5.322, 5.163, 5.24], "LDA": [5.252, 5.118, 5.213], "HSE06": [5.396, 5.191, 5.199]}, "what_explains_them_in_r²SCAN+rVV10": {"angles_deg": [90.0, 90.0, 98.7], "volume_per_cation_site_A3": 35.61, "density_g_per_cm3": 6.02, "by_element": {"La": {"coordination": 6.7, "bond_A": 2.359, "bader_charge_e": 2.14, "mean_born_charge_e": 4.35, "shift_against_O_pm_per_MV_per_cm": 0.6}, "Zr": {"coordination": 6.7, "bond_A": 2.145, "bader_charge_e": 2.68, "mean_born_charge_e": 5.33, "shift_against_O_pm_per_MV_per_cm": 0.63}, "W": {"coordination": 5.9, "bond_A": 1.957, "bader_charge_e": 3.12, "mean_born_charge_e": 6.72, "shift_against_O_pm_per_MV_per_cm": 0.6}, "O": {"coordination": 3.3, "bond_A": 2.141, "bader_charge_e": -1.33, "mean_born_charge_e": -2.66}}, "largest_shear_stress_that_the_held_shape_leaves_GPa": 0.9, "effective_polar_frequency_per_cm": 331, "ions'_part_of_the_permittivity_33": {"linear": 17.4, "between fields of ±1 MV/cm": 17.4}}}}, "changes": {"from": "ZrO2, stress-free", "the polar phase's mean static permittivity": {"r²SCAN+rVV10": 2.4, "r²SCAN": 2.6, "PBEsol": 2.4, "LDA": 2.1, "HSE06": 2.8, "methods_agree_on_the_sign": "yes"}, "the polar phase's e33, in C/m²": {"r²SCAN+rVV10": -0.33, "r²SCAN": -0.2, "PBEsol": -0.24, "LDA": -0.22, "HSE06": -0.12, "methods_agree_on_the_sign": "yes"}, "the polar phase's d33 with its plane clamped, in pm/V": {"r²SCAN+rVV10": -1.34, "r²SCAN": -0.88, "PBEsol": -1.02, "LDA": -1.02, "HSE06": -0.61, "methods_agree_on_the_sign": "yes"}, "the tetragonal phase's mean static permittivity": {"r²SCAN+rVV10": -6.5, "r²SCAN": -10.7, "PBEsol": -5.8, "LDA": -1.4, "HSE06": -7.9, "methods_agree_on_the_sign": "yes"}, "the monoclinic phase's mean static permittivity": {"r²SCAN+rVV10": 1.5, "r²SCAN": 2.1, "PBEsol": 1.6, "LDA": 1.3, "HSE06": 2.4, "methods_agree_on_the_sign": "yes"}}, "r²SCAN+rVV10_structure_of_the_polar_phase": {"cell_A": [[10.601, 0.0, 0.0], [0.0, 10.204, 0.0], [0.0, 0.0, 10.238]], "fractional_positions": {"La": "0.9933 0.9977 0.9986; 0.4944 0.5004 0.4978", "Zr": "0.9840 0.9913 0.4990; 0.0140 0.7544 0.7462; 0.0136 0.7562 0.2518; 0.9854 0.4916 0.0014; 0.9861 0.4901 0.5000; 0.0190 0.2570 0.7442; 0.0174 0.2603 0.2542; 0.7635 0.9902 0.7501; 0.7645 0.9902 0.2523; 0.7375 0.7596 0.0069; 0.7331 0.7650 0.5025; 0.7650 0.4891 0.2491; 0.7276 0.2566 0.0015; 0.7381 0.2520 0.4952; 0.4827 0.9909 0.9997; 0.4843 0.9958 0.5001; 0.5080 0.7636 0.7503; 0.5153 0.7614 0.2471; 0.4837 0.4927 0.0008; 0.5124 0.2553 0.7517; 0.5131 0.2560 0.2491; 0.2631 0.9895 0.7491; 0.2653 0.9906 0.2510; 0.2344 0.7532 0.9972; 0.2307 0.7596 0.4980; 0.2649 0.4889 0.7513; 0.2644 0.4919 0.2488; 0.2353 0.2618 0.0040; 0.2378 0.2587 0.4999", "W": "0.7680 0.4886 0.7512", "O": "0.8597 0.8426 0.8662; 0.8813 0.8555 0.6229; 0.8659 0.8578 0.3765; 0.8728 0.8445 0.1319; 0.9273 0.5771 0.8083; 0.8069 0.5840 0.5884; 0.9267 0.5920 0.3266; 0.8162 0.5880 0.0691; 0.8510 0.3640 0.8677; 0.8881 0.3597 0.6265; 0.8677 0.3567 0.3757; 0.8845 0.3573 0.1226; 0.9216 0.0991 0.8014; 0.8150 0.0875 0.5645; 0.9324 0.0919 0.3204; 0.8045 0.0981 0.0806; 0.6153 0.8813 0.8759; 0.6323 0.9102 0.6243; 0.6160 0.8896 0.3767; 0.6322 0.8964 0.1250; 0.6894 0.6317 0.8168; 0.5733 0.6850 0.5827; 0.6761 0.6499 0.3327; 0.5702 0.6598 0.0682; 0.6155 0.3968 0.8699; 0.6567 0.3878 0.6387; 0.6269 0.3806 0.3647; 0.6313 0.3937 0.1211; 0.6751 0.1524 0.8271; 0.5633 0.1691 0.5682; 0.6775 0.1499 0.3249; 0.5593 0.1617 0.0689; 0.3636 0.8574 0.8753; 0.3834 0.8609 0.6262; 0.3645 0.8558 0.3757; 0.3878 0.8562 0.1228; 0.4340 0.5936 0.8202; 0.3055 0.6018 0.5830; 0.4251 0.5967 0.2974; 0.3145 0.5870 0.0621; 0.3668 0.3576 0.8766; 0.3768 0.3473 0.6313; 0.3615 0.3510 0.3674; 0.3827 0.3563 0.1235; 0.4299 0.0895 0.8201; 0.3156 0.0888 0.5693; 0.4332 0.0881 0.3198; 0.3144 0.0884 0.0707; 0.1241 0.8785 0.8622; 0.1306 0.8924 0.6212; 0.1122 0.8934 0.3733; 0.1452 0.8778 0.1316; 0.1715 0.6453 0.8256; 0.0572 0.6609 0.5679; 0.1771 0.6551 0.3251; 0.0605 0.6596 0.0690; 0.1114 0.3860 0.8762; 0.1347 0.3948 0.6244; 0.1158 0.3935 0.3773; 0.1331 0.4060 0.1250; 0.1761 0.1498 0.8300; 0.0683 0.1598 0.5702; 0.1824 0.1558 0.3244; 0.0757 0.1792 0.0842"}}, "run_times": ["one phase's search with PET-MAD, and its r²SCAN+rVV10 relaxations in our DFT code, 6 runs (96 atoms): 281 to 508 s each on 8 vCPUs (AMD EPYC, Intel Xeon).", "r²SCAN+rVV10 relaxations and responses to fields and strains, for 3 phases, in our DFT code (96 atoms): 5,269 s on 16 vCPUs (AMD EPYC 9755).", "the phases relaxed again in r²SCAN, in our DFT code, with steps from PET-MAD (96 atoms): 313 s on 8 vCPUs (Intel Xeon).", "r²SCAN relaxations and responses to fields and strains, for 3 phases, in our DFT code (96 atoms): 2,256 s on 16 vCPUs (Intel Xeon).", "the phases relaxed again in PBEsol, in our DFT code, with steps from PET-MAD (96 atoms): 204 s on 8 vCPUs (Intel Xeon).", "PBEsol relaxations and responses to fields and strains, for 3 phases, in our DFT code (96 atoms): 3,110 s on 16 vCPUs (Intel Xeon).", "the phases relaxed again in LDA, in our DFT code, with steps from PET-MAD (96 atoms): 126 s on 8 vCPUs (AMD EPYC).", "LDA relaxations and responses to fields and strains, for 3 phases, in our DFT code (96 atoms): 1,163 s on 16 vCPUs (Intel Xeon).", "HSE06 relaxations and responses to fields and strains, for 3 phases, in our DFT code (96 atoms): 14,644 s on 16 vCPUs (Intel Xeon)."]}